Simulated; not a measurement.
{"formula": "NpSnBr5", "space_group": "P2_1/m", "property": "a calculation that gave no result", "of": {"calculation": "an absorption spectrum", "settings": {"gap": "HSE06", "wavelength": 589, "thickness": 500}}, "method": {"name": "an absorption spectrum, for the crystal as relaxed in r²SCAN+rVV10", "program": "dft"}, "notes": ["The remaining notes are on the crystal's structure and ground state.", "A partly filled 5f shell has several states in r²SCAN, and a calculation can end in one that is up to 0.1 eV per atom above the lowest, with another gap and another ranking of the magnetic orders.", "The ground state's moments on neptunium are the spins alone, without the orbital moments that spin–orbit coupling brings. The real moments on neptunium, and their order, may be quite different, or they may vanish.", "With moments on an open 5f shell, the gap in r²SCAN+rVV10 was typically one to two thirds of HSE06's in our tests, both without spin–orbit coupling, which may narrow them.", "With spin–orbit coupling a gap in r²SCAN+rVV10 is usually too narrow, so it needn't be nearer the real one than the gap without.", "r²SCAN+rVV10 can choose the wrong magnetic order, or give one to a crystal that really has none."], "caution": "The crystal's structure or ground state is in some doubt; see the notes after the results.", "structure": {"cell": {"a": 7.755, "b": 4.343, "c": 13.476, "beta": 89.19}, "sites": [["Np", "2e", 0.0832, 0.25, 0.1531], ["Sn", "2e", 0.5829, 0.25, 0.6367], ["Br", "2e", 0.1378, 0.25, 0.7797], ["Br", "2e", 0.1414, 0.25, 0.373], ["Br", "2e", 0.4465, 0.25, 0.1746], ["Br", "2e", 0.6587, 0.25, 0.4298], ["Br", "2e", 0.81, 0.25, 0.9879]], "relaxed_in": "r²SCAN+rVV10", "starting_structure": "a calculated one from the Alexandria database"}, "ground_state": {"method": "r²SCAN+rVV10", "program": "dft", "energy_above_hull_meV_per_atom": 57, "magnetic_order": "ferromagnetic", "kind_of_order_is_decided_in_this_method": false}, "notes_on_the_results": {"notes": ["The electrons settled in another state when the spectrum was calculated.", "The remaining notes are on the crystal's structure and ground state.", "Its orders lie further apart than couplings of spins could put them, mostly by their fillings of the 5f orbitals, so the order is in doubt."]}, "run_times": {"this_calculation": ["r²SCAN+rVV10 single point with independent-particle optics (14 atoms, 96 k-points, 1 k-point for the optics, 52 empty bands, spin-polarised): 4.7 min on 16 vCPUs (Intel Xeon)."]}}